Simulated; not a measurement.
{"material": "bilayer TiNbSe₄", "family": "van der Waals bilayers", "design": {"layer": "TiNbSe4"}, "joint": "bilayer TiNbSe₄", "method": "Two layers in vacuum, at 0 K, with their atoms and lattice relaxed in r²SCAN+rVV10 (PAW, 500 eV, and 700 eV for the lattice). They are also pressed up to 1.2 Å closer and relaxed again, and the lower minimum is kept. Stiffnesses are those between the layers' centres of mass, with each plane of atoms free to move as a whole, and that for shear is the mean of two directions. The parted layers keep the joint's lattice. Where a crystal has two unlike gaps that alternate, only one is calculated. Band gaps are found on a k-mesh, where any spin–orbit shift is r²SCAN's, and any shift to HSE06 is interpolated from a mesh that may be coarser. Energies and forces have no spin–orbit coupling or dipole correction. No other stacking, magnetic order or charge-density wave is sought.", "check_against_measurements": {"summary": "Against the shear modes of few-layer graphene, hBN and 18 stacks of chalcogenides, measured by Raman scattering or pump and probe, the mean shear stiffness was 38% off in a change between two of them, and it met the check's bar only without Bi₂Te₃ (Zhao et al., 2014), which had been set aside beforehand. It was too low in every case, and by 26 to 62% in the tellurides, among them MnBi₂Te₄ (Bartram et al., 2022), the only magnet or ternary, and one crystal's softer direction was threefold off (Froehlicher et al., 2017). Against breathing modes the normal stiffness was too low in 17 of 20 crystals, and most of its error is from Bi₂Te₃ and MnBi₂Te₄, whose measurements others contradict. The gap was 0.15 Å wider on average than 26 bulk crystals' (Crystallography Open Database), or 0.08 Å without the four whose outermost atoms are pnictogens. The work of separation missed its bar, and at 0.19 J/m² off in a change did no better than predicting none.", "properties": {"shear stiffness": {"bar": "met", "least_change_taken_as_resolved": "40%"}, "normal stiffness": {"bar": "missed, with an error in a change of 76% on all 20 crystals, against a bar of 28%, and 104% for predicting no change", "least_change_taken_as_resolved": "80%"}, "gap between the layers": {"bar": "missed, with an error in a change of 0.33 Å, against a bar of 0.15, and 0.64 for predicting no change", "least_change_taken_as_resolved": "0.35 Å"}}, "failed": {"work of separation": "an error in a change of 0.19 J/m², against a bar of 0.10 and 0.19 for predicting no change"}}, "start": "The layers began as they lie in a library's structure of the crystal, which a learned potential had relaxed. The library doesn't list that structure as measured. Their gap began at 3.27 Å. Once relaxed, they were pressed 1.2 Å closer and relaxed again, which led to the same energy, within 0.002 J/m².", "spins": "The calculation has no spin polarisation.", "k_mesh": [15, 9], "values": {"normal_stiffness_GPa_per_nm": 68.3, "breathing_mode_per_cm": 32.9, "breathing_mode_share_of_rigid_motion": 1.0, "shear_stiffness_GPa_per_nm": 23.7, "shear_modes_per_cm": [18.8, 20.0], "gap_between_outermost_nuclei_angstrom": 3.004, "nearest_atoms": "Se–Se", "nearest_distance_angstrom": 3.61, "work_of_separation_J_per_m2": 0.352, "rigid_pull_angstrom_and_J_per_m2": [[-0.362, 0.0676], [-0.182, 0.0141], [-0.002, 0.0], [0.178, 0.0094], [0.358, 0.0318], [0.538, 0.0605], [0.718, 0.0911], [0.898, 0.121], [1.078, 0.1489]], "one_layer_as_it_lies_in_the_joint": {"method": "r²SCAN+rVV10 without spin–orbit coupling", "band_gap_eV": 0}, "bilayer": {"method": "r²SCAN+rVV10 without spin–orbit coupling", "band_gap_eV": 0}}, "structure_before_relaxing": {"lattice_angstrom": [[3.5126, 0.0, 0.0], [0.0, 6.104, 0.0], [0.0, 0.0, 25.92]], "symbols": ["Nb", "Se", "Se", "Se", "Ti", "Se", "Nb", "Se", "Se", "Se", "Ti", "Se"], "positions_angstrom": [[0.0, 0.026, 9.7], [0.0, 2.084, 8.104], [0.0, 4.072, 11.296], [1.756, 1.078, 11.325], [1.756, 3.078, 9.7], [1.756, 5.078, 8.074], [1.756, 3.105, 16.22], [1.756, 5.163, 14.624], [1.756, 1.047, 17.816], [0.0, 4.157, 17.846], [0.0, 0.053, 16.22], [0.0, 2.053, 14.595]], "layer": [0, 0, 0, 0, 0, 0, 1, 1, 1, 1, 1, 1]}, "structure": {"lattice_angstrom": [[3.5097, 0.0, 0.0], [0.0, 6.0941, 0.0], [0.0, 0.0, 25.92]], "symbols": ["Nb", "Se", "Se", "Se", "Ti", "Se", "Nb", "Se", "Se", "Se", "Ti", "Se"], "positions_angstrom": [[0.0, 0.03, 9.861], [0.0, 2.087, 8.287], [0.0, 4.072, 11.429], [1.755, 1.08, 11.459], [1.755, 3.078, 9.86], [1.755, 5.079, 8.253], [1.755, 3.096, 16.061], [1.755, 5.148, 14.493], [1.755, 1.039, 17.635], [0.0, 4.141, 17.669], [0.0, 0.048, 16.062], [0.0, 2.046, 14.463]], "layer": [0, 0, 0, 0, 0, 0, 1, 1, 1, 1, 1, 1]}, "run_times": ["r²SCAN+rVV10 relaxation of the lattice in the DFT code, 2 runs (12 atoms): 88 to 255 s each on 16 vCPUs (AMD EPYC, Intel Xeon).", "r²SCAN+rVV10 relaxation (12 atoms): 16 s on 16 vCPUs (Intel Xeon).", "r²SCAN+rVV10 relaxation, 2 runs (6 atoms): 81 s each on 4 vCPUs (AMD EPYC).", "r²SCAN+rVV10 single points, 6 runs (12 atoms): 112 to 550 s each on 16 vCPUs (AMD EPYC, Intel Xeon).", "r²SCAN+rVV10 band edges, 2 runs (6 to 12 atoms): 13 to 16 s each on 16 vCPUs (AMD EPYC)."]}